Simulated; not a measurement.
{"formula": "ScCrRh2", "space_group": "P4/mmm", "property": "optical response and colour of a metal", "method": {"name": "r²SCAN", "program": "dft", "known_error": "In our tests on 21 metals, its reflectance near 633 nm missed the measured one by 4 percentage points in the median, but by 19 to 28 in copper, TiN and AuAl₂, and in an earlier test by 38 in VN."}, "notes": ["The spectrum is that of independent particles, without local fields or spin–orbit coupling. The free electrons' damping isn't calculated, but taken as 0.1 eV. The transitions between bands are smeared by 0.1 eV, and their lifetimes, which would smooth peaks and dips, are left out.", "A reflectance is a flat surface's at normal incidence, and the colour is that of its mirror reflection in daylight. They and ε are means over polarisations. The film is free-standing and has that mean ε, and the sunlight is AM1.5G. The sphere is far smaller than the wavelength, and a value for a range is a mean over photon energy. The dip is the lowest clear local minimum from 390 to 750 nm, and its place is only rough.", "These are the figures of the magnetic order that is given, and can change much with that order. The plasma energy and colour can be far off if the moments are false.", "The lowest plasmon is taken as the first energy at which ε₁ rises through zero with an ε₂ under 2, or under 5 if that zero is sharp. The strongest peak of energy loss can lie far higher. Over 8 eV ε₁ often grazes zero, so the plasmon can be many eV wide, and another zero could have counted. Its energy hasn't been tested against measurement.", "The remaining notes are on the crystal's structure and ground state.", "r²SCAN puts the magnetic metals Cr, Fe and Co too low in energy beside many of their compounds, so one that has been made can seem unstable, most of all where that element is among its competing phases.", "r²SCAN can give a metal moments that are too large, or that the real one lacks, and can choose the wrong order."], "values": {"unscreened_plasma_energy_of_free_electrons_eV": 3.86, "least_unscreened_plasma_energy_over_polarisations_eV": 3.48, "polarisation_of_plasmon_and_onset": "across c", "lowest_plasmon_eV": 10.19, "interband_onset_eV": null, "reflectance_percent": {"450 nm": 49, "550 nm": 58, "633 nm": 58, "650 nm": 58}, "permittivity_at_633_nm": {"ε1": -3.1, "ε2": 23}, "dip_in_reflectance": {"wavelength_nm": 390, "reflectance_percent": 41}, "interband_ε2": {"0.5 eV": 102, "0.75 eV": 62, "1 eV": 48, "1.25 eV": 26, "1.5 eV": 20, "2 eV": 22, "3 eV": 11, "5 eV": 14}, "plasmonic_quality_−ε1/ε2_at_633_nm": 0.13, "colour_CIELAB": {"L*": 80, "a*": -3, "b*": 8, "C*": 8}, "sunlight_absorbed_by_an_opaque_piece_percent": 39, "daylight_through_a_10_nm_film_percent": 22, "width_of_hyperbolic_range_eV": 0.0, "absorption_of_a_small_sphere_in_water_um2_per_um3": {"400 to 700 nm": 17, "700 to 1350 nm": 5.3}, "mean_interband_ε2_from_800_to_2500_nm": 47}, "structure": {"cell": {"a": 4.358, "c": 3.197}, "sites": [["Sc", "1a", 0, 0, 0], ["Cr", "1c", 0.5, 0.5, 0], ["Rh", "2e", 0, 0.5, 0.5]], "relaxed_in": "r²SCAN", "starting_structure": "a calculated one from the Alexandria database"}, "ground_state": {"method": "r²SCAN", "program": "dft", "energy_above_hull_meV_per_atom": 25, "magnetic_order": "antiferromagnetic"}, "notes_on_the_results": {"notes": ["The free electrons' plasma energy is 3.86 eV (4.0 across c and 3.5 along c). The plasmon is given for light polarised across c, where the crystal conducts best. That polarisation's ε₁ first rises through zero at 1.63 eV, but with an ε₂ of 20 that is too damped to count as a plasmon. The lowest zero that is sharp, or has little loss, is the plasmon at 10.19 eV.", "Up to 8 eV, the mean ε₂ of the transitions between bands has a local peak of 15 at 4.2 eV. For light polarised across c, the ε₂ of the transitions between bands is already over 1 at 0.3 eV, the lowest energy that is looked at, so no onset is given. A clear window, in which it stays under 1 just above the plasmon, is looked for only where the plasmon lies under 5 eV.", "At 633 nm, depending on the polarisation, it reflects 56% across c and 64% along c, a contrast of 8 points.", "The absorption of a small sphere of it in water has no strong, clear peak between 0.5 and 5 eV, but rises to 37 μm² per μm³ by 5 eV. The sphere's plasmon needs ε₁ near −3.5 and a small ε₂.", "From 4.22 eV to 4.45 eV, ε₁ is negative for one polarisation and positive for another, and that is the widest of several such stretches. But to count as hyperbolic it has to be larger in size than ε₂ in both, and no such range is 0.05 eV wide. Within that stretch it comes nearest at 4.32 eV, where ε is −0.78 + 13i across c and 1.5 + 17i along c."]}, "run_times": {"this_property": ["r²SCAN single point with independent-particle optics (8 atoms, 1,944 k-points, 972-point k-mesh for the optics, 138 bands, k·p interpolation between the k-points, spin-polarised): 70 s on 16 vCPUs (Intel Xeon)."]}}